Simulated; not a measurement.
{"step": "HfCp2Cl2* → Hf(cyclo[CCHCHCHCH])CpCl2* + H*", "abbreviations": {"Cp": "cyclopentadienyl, C5H5"}, "face": "HfSi(210)", "about": "Part of a network of reactions for the thermal atomic layer deposition of HfSi on itself. The slab was cut from the crystal at rev-vdW-DF2's lattice (a = 6.878, b = 3.778, c = 5.234 Å), and is 6.0 Å thick, with its lowest 42% of atoms held and Si outermost. In rev-vdW-DF2 it had the lowest surface energy of 39 endings of 9 low-index faces that aren't polar, each in its smallest cell, at chemical potentials midway between those of the film's equilibria with its two neighbouring solids. In rev-vdW-DF2's tests of this slab with Cl, CO and an adatom, a finer k-mesh than the energies' moved an energy of adsorption by up to 0.004 eV (0.2%), a wider cell (where the site was the same) by 0.009 eV (0.5%), and more held layers by 0.07 eV (4.1%), where the percentages are of those energies' mean size.", "method": "Plane-wave PAW DFT in our DFT code. rev-vdW-DF2 made the structures and vibrations, from starts that learned potentials proposed, and r²SCAN+rVV10, optB88-vdW and RPBE are single points on those structures. optB88-vdW is close kin to rev-vdW-DF2, so their agreement shows little, and RPBE has no dispersion, so it binds large fragments too weakly. A star marks what is adsorbed. Each fragment is alone in its cell on a clean face, where a film that grows is crowded and rough. Energies are electronic, with no zero-point energy unless they say so. The slab is Hf48Si48, with its lowest 40 atoms held, in a cell of 2.14 nm² by 25 Å, with a dipole correction. Its k-mesh is 2×2 shifted for structures and 2×2 shifted for energies, which are extrapolated from a Gaussian smearing of 0.2 eV. Each energy had a search for lower electronic states. rev-vdW-DF2's also tested for a magnet, and the other methods have spin only where it found one. Wavenumbers are with the slab held still, so by the reduced mass the stretch of a bond to one of its atoms is too low, by up to about half where that atom is much the lighter. Reactants and products are each at their lowest found, and apart, from runs that aren't among those timed here. For a metal complex that any cycle doses, a whole silane, H2, O2, O3 and N2O, that is only among the forms in which it lands from the gas. Free molecules and solids were relaxed in rev-vdW-DF2 too, in cells and meshes of their own, and each method has one cutoff for them and the slab. Atoms count as bonded within 1.22 times the sum of their covalent radii plus 0.1 Å, and hollows of different stacking aren't told apart.", "search": "The learned potential PET-MAD began 18 scans and 40 guesses with the bonds half made, and refined the lowest, which it also tried at 24 other places. Another learned potential climbed from 32 copies of the lowest tops. DFT tried 1 of the lowest paths, and a lower one may exist. Moves between sites and conformers are taken to be faster than the step. One calculator jumped between all these structures, which is the likely cause of any warning on its trajectory's energy.", "known_errors": ["Against 15 barriers of small molecules on Ru, Rh, Ir and NiAl, derived from measurements (three are those of functionals that match molecular beams, one of them RPBE), the mean absolute error was 0.41 eV (46% of the mean size) in rev-vdW-DF2, 0.50 (55%) in r²SCAN+rVV10, 0.35 (39%) in optB88-vdW and 0.16 (18%) in RPBE. On average rev-vdW-DF2 put the 7 from the gas 0.56 eV (77%) too low, the 5 splittings on the surface 0.29 eV (31%) too low and the 3 recombinations 0.28 eV (22%) too high. In rev-vdW-DF2, 29 differences between them of over 0.2 eV (0.87 on average) were 58% off, and 86% had the right sign. So rev-vdW-DF2 missed our pass mark (0.2 eV and 25%, with differences under 50% off and 85% right in sign). RPBE met it. Trends between faces are barely tested. No measured case had a halogen, a precursor or a large ligand, or was on Mo or a silicide.", "In all 26 whole reactions that were checked against tabulated enthalpies (of metal halides, carbonyls and RuO₄), all four methods put the way from the gaseous precursor to the film too far uphill, by a mean 1.6 to 1.9 eV a molecule (47% to 57% of the mean size). Their spread doesn't show this error, and how it's shared among the steps is unknown.", "A random 162 steps were searched again on PET-MAD alone, about three times as hard and from another seed. In rev-vdW-DF2 its top was over 0.1 eV lower (about 14% of a typical barrier) in 24, and that much higher in 11. Only 10 of the lower ones were converged saddles that lead to the products, and those were at most 0.5 eV lower.", "As a test of the program alone, VASP made r²SCAN+rVV10 single points on the same structures for 1099 steps of smaller fragments without spin. Its barriers differed from our DFT code's by a mean 0.004 eV (0.6% of their mean size), and by at most 0.03."], "outcome": "The top is a saddle that was converged on DFT's forces, with a negative curvature along its mode. DFT relaxations from its two sides gave the structures before and after it. Those could stop at 0.05 eV/Å, so either may be a shelf and no true minimum.", "top_above_the_reactants_eV": {"rev-vdW-DF2": 0.74, "r²SCAN+rVV10": 0.78, "optB88-vdW": 0.83, "RPBE": 1.04, "range": "0.30 eV, 35% of their mean size (0.09 eV without RPBE)"}, "top_above_the_free_molecule_eV": {"rev-vdW-DF2": -1.21, "r²SCAN+rVV10": -1.31, "optB88-vdW": -1.24, "RPBE": 0.83, "range": "2.14 eV, 186% of their mean size (0.10 eV without RPBE)", "signs": "differ, but only by RPBE's"}, "reaction_energy_eV": {"rev-vdW-DF2": -0.05, "r²SCAN+rVV10": 0.01, "optB88-vdW": 0.11, "RPBE": 0.36, "range": "0.41 eV, 309% of their mean size (0.16 eV without RPBE)", "signs": "differ"}, "rates": {"about": "By transition-state theory, at kT/h over the highest in free energy of the top and the two sides, with no tunnelling, diffusion or count of equivalent paths. Where two fragments meet, a constant is per site, and is to be multiplied by both coverages. The adsorbate's atoms vibrate harmonically on a rigid slab, with imaginary modes and those under 50 cm⁻¹ raised to that, which understates the entropy of what is loosely bound.", "°C": [200, 300, 400], "forward": {"rev-vdW-DF2_zero_point_change_to_the_top_eV": -0.18, "rev-vdW-DF2_prefactor_over_the_top_at_300_°C_per_s": "1.7e+12", "log10_rate_constant_per_s": {"rev-vdW-DF2": [6.2, 7.3, 8.1], "r²SCAN+rVV10": [5.8, 7.0, 7.8], "optB88-vdW": [5.3, 6.6, 7.5], "RPBE": [3.0, 4.7, 5.8], "range": [3.2, 2.6, 2.3], "range_without_RPBE": [0.9, 0.7, 0.6]}}, "backward": {"rev-vdW-DF2_zero_point_change_to_the_top_eV": -0.01, "rev-vdW-DF2_prefactor_over_the_top_at_300_°C_per_s": "9.2e+12", "log10_rate_constant_per_s": {"rev-vdW-DF2": [4.5, 6.0, 7.1], "r²SCAN+rVV10": [4.8, 6.3, 7.3], "optB88-vdW": [5.4, 6.7, 7.7], "RPBE": [5.7, 7.0, 7.9], "range": [1.2, 1.0, 0.8], "range_without_RPBE": [0.9, 0.7, 0.6]}}, "from_the_gas": {"about": "Of an ideal gas that is trapped at every collision, and then either leaves or takes this step, on 15 sites a nm².", "collisions_per_site_and_s_at_10_Pa": [4100.0, 3800.0, 3500.0], "log10_chance_per_collision": {"rev-vdW-DF2": [0.0, 0.0, 0.0], "r²SCAN+rVV10": [0.0, 0.0, 0.0], "optB88-vdW": [0.0, 0.0, 0.0], "RPBE": [-13.6, -12.1, -11.1], "range": [13.6, 12.1, 11.1], "range_without_RPBE": [0.0, 0.0, 0.0]}}}, "in_rev-vdW-DF2": {"apart": {"HfCp2Cl2*": "Hf to 1 Si; Cl to 1 Hf (×2)", "Hf(cyclo[CCHCHCHCH])CpCl2*": "Hf to 1 Hf and 1 Si; C to 1 Hf and 1 Si; C to 1 Hf (×4); Cl to 1 Hf", "H*": "H to 2 Hf"}, "along_the_path": {"before": {"eV_against_the_top_on_the_structures_mesh": -0.74, "parting_C18–H19_Å": 1.09, "bonded": "Hf to 1 Si; Cl to 1 Hf (×2)"}, "top": {"eV_against_the_top_on_the_structures_mesh": 0.0, "parting_C18–H19_Å": 1.52, "bonded": "Hf to 1 Si; C to 1 Hf; H to 2 Hf; Cl to 1 Hf (×2)"}, "after": {"eV_against_the_top_on_the_structures_mesh": -0.23, "parting_C18–H19_Å": 2.12, "bonded": "Hf to 1 Si; C to 1 Hf; H to 2 Hf and 1 Si; Cl to 1 Hf (×2)"}}, "at_the_top": {"bonds_to_the_slab_Å": {"Hf1–Si(s)": [2.86], "C18–Hf(s)": [2.46], "H19–Hf(s)": [2.02, 2.34], "Cl22–Hf(s)": [2.5], "Cl23–Hf(s)": [2.49]}, "own_bonds_Å": {"Hf1–C2": 2.53, "Hf1–C4": 2.54, "C2–C4": 1.43, "Hf1–C6": 2.54, "C4–C6": 1.41, "Hf1–C8": 2.53, "C6–C8": 1.43, "Hf1–C10": 2.54, "C2–C10": 1.41, "C8–C10": 1.42, "Hf1–C12": 2.49, "Hf1–C14": 2.49, "C12–C14": 1.43, "Hf1–C16": 2.48, "C14–C16": 1.41, "Hf1–C18": 2.44, "C16–C18": 1.44, "Hf1–C20": 2.48, "C12–C20": 1.41, "C18–C20": 1.44, "Hf1–Cl22": 2.69, "Hf1–Cl23": 2.74}, "bader_charge_e": -0.86, "bader_charges_e": {"Hf1": 2.0, "C2": -0.15, "C4": -0.14, "C6": -0.14, "C8": -0.15, "C10": -0.14, "C12": -0.17, "C14": -0.16, "C16": -0.14, "C18": -0.47, "C20": -0.15, "Cl22": -0.68, "Cl23": -0.68}, "work_function_eV": {"clean": 4.4, "with_it": 3.86}, "d_band_centre_of_the_bonded_atoms_when_clean_eV": 1.39, "largest_move_of_a_slab_atom_Å": 0.18, "wavenumbers_cm-1": "975i 40 41 50 57 79 102 118 148 154 160 177 189 198 236 250 262 283 287 290 319 349 572 587 595 602 646 798 804 813 818 821 831 833 835 839 898 900 902 909 1002 1004 1020 1031 1054 1057 1062 1111 1129 1171 1250 1275 1292 1361 1365 1369 1396 1400 1427 1441 3116 3122 3128 3132 3138 3140 3143 3158 3164", "structure_Å": "Hf1 0.00 0.00 2.72; C2 0.70 -1.67 4.48; H3 0.02 -2.48 4.73; C4 1.73 -1.70 3.49; H5 1.95 -2.54 2.82; C6 2.38 -0.46 3.50; H7 3.18 -0.15 2.83; C8 1.77 0.36 4.50; H9 2.04 1.38 4.75; C10 0.75 -0.41 5.11; H11 0.11 -0.08 5.93; C12 -2.15 0.26 3.94; H13 -2.39 -0.38 4.79; C14 -1.49 1.53 3.99; H15 -1.14 2.04 4.89; C16 -1.43 2.03 2.67; H17 -1.00 2.99 2.39; C18 -1.97 1.07 1.75; H19 -2.92 1.70 0.74; C20 -2.48 0.02 2.59; H21 -3.00 -0.87 2.23; Cl22 1.47 2.19 2.19; Cl23 -0.96 -2.51 2.17; Si(s) 0.66 -0.36 -0.04; Hf(s) -1.68 1.04 -0.70; Hf(s) -4.92 1.42 -0.44; Hf(s) 1.46 2.33 -0.31; Hf(s) -1.18 -2.29 -0.30"}}, "notes": ["Whatever has over nine atoms other than H is in a wider cell than the rest. Each energy is taken against its own cell's clean slab."], "doubts": ["Some of these results are doubtful; see the notes after them."], "notes_on_the_results": {"doubts": ["Hf(cyclo[CCHCHCHCH])CpCl2* has a ring that lies on the slab, and holds its Hf by only one carbon, so it's well on the way to splitting."]}, "run_times": ["a search for a fragment's poses with the learned potential PET-MAD (119 atoms): 1,873 s on 16 vCPUs (AMD EPYC).", "a search for a step's saddles with the learned potential PET-MAD (119 atoms): 2,565 s on 16 vCPUs (Intel Xeon).", "rev-vdW-DF2 search for a saddle and its ends in our DFT code, with the learned potential PET-MAD choosing the steps (119 atoms): 1,644 s on 16 vCPUs (Intel Xeon).", "rev-vdW-DF2 relaxation of a slab in our DFT code (96 atoms): 89 s on 16 vCPUs (AMD EPYC).", "rev-vdW-DF2 single point on a slab in our DFT code, with a search for lower electronic states, 3 runs (96 to 119 atoms): 130 to 580 s each on 16 vCPUs (AMD EPYC, Intel Xeon).", "r²SCAN+rVV10 single point on a slab in our DFT code, with a search for lower electronic states, 2 runs (96 to 119 atoms): 297 to 327 s each on 16 vCPUs (AMD EPYC, Intel Xeon).", "optB88-vdW single point on a slab in our DFT code, with a search for lower electronic states, 2 runs (96 to 119 atoms): 123 to 138 s each on 16 vCPUs (AMD EPYC, Intel Xeon).", "RPBE single point on a slab in our DFT code, with a search for lower electronic states, 2 runs (96 to 119 atoms): 66 to 189 s each on 16 vCPUs (AMD EPYC, Intel Xeon).", "searches for saddles and their ends with a learned potential, and not DFT (119 atoms): 25 s on one shared H100.", "rev-vdW-DF2 force constants of an adsorbate by finite differences in our DFT code, 4 runs (119 atoms): 1,899 to 3,973 s each on 16 vCPUs (AMD EPYC, Intel Xeon)."]}